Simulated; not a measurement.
{"material": "amorphous SiO₂/largely crystalline HfO₂ with an oxide layer of 75% B and 25% La", "family": "dipole layers between amorphous silica and largely crystalline hafnia", "design": {"dopant": "B", "codopant": "La", "share": 25}, "added_cations_1e14_per_cm2": {"B": 5.44, "La": 1.81}, "method": "Learned potentials made this structure. NEP89 quenched the two films, and PET-MAD relaxed them, and then, with every mass set to 25 u, melted the middle of the stack at 5000 K, held it at 3200 K for 4.5 ps, cooled it to 1400 K in 9 ps and then to 100 K, and relaxed it. r²SCAN at 500 eV (PAW, Γ point, dipole correction) then relaxed it for up to 12 steps, towards 0.12 eV/Å. Atoms tagged 0 stayed where the potentials put them, and those tagged 2 moved as one body. The undoped stacks' and crystalline oxides' values were calculated beforehand in the DFT code, with the same PAW files. A threshold shift is the vacuum step of a blank, which is the same stack with a layer of HfO₂, less this stack's.", "check_against_measurements": "This method missed its check: for six elements, differences between mean shifts were 0.32 V off, where 0.25 was allowed and predicting no change gives 0.44. That supports a large change's direction, and not its size. The other quantities are unchecked.", "limits": "There is no silicon channel, gate metal or fixed charge, and the layer was put at the interface by hand. The potentials have no explicit long-range electrostatics. PET-MAD's energies favour large dipoles more than r²SCAN's do, so it probably exaggerates differences between layers. The slab's free faces can set its gap. The melt's height is fixed by an assumed volume for each oxide, which the added thickness mostly repeats.", "note": "This is one small glass. Its step scatters from glass to glass by 0.6 to 1.2 V, depending on the layer, so only the mean of many is a prediction. A state's shares are as the DFT code divides it among the atoms, and another division would give other shares.", "zero_of_the_shifts": "The blank only adds HfO₂ to HfO₂, which should shift nothing, yet its vacuum step lies 0.26 ± 0.05 V from that of the stack with no layer, for an unknown cause. So the zero of these shifts is unsure by about that much, and those from the blank were mostly more negative than the measured ones.", "threshold_shift_of_all_cells_V": {"mean": -0.348, "standard_error": 0.078, "cells": 126, "mean_from_the_stack_with_no_layer": -0.085}, "r2SCAN": {"vacuum_step_hafnia_less_silica_eV": -1.557, "slab_gap_eV": 4.159, "highest_filled_state_shares": {"Si": 0.0, "O": 0.93, "Hf": 0.01, "B": 0.03, "La": 0.03}, "lowest_empty_state_shares": {"Si": 0.0, "O": 0.4, "Hf": 0.6, "B": 0.0, "La": 0.0}, "threshold_shift_V": -0.276, "largest_force_left_eV_per_angstrom": 0.082, "dopants": {"B": {"effective_coordination_number": 3.04, "oxygen_bond_angstrom": 1.386, "share_of_its_oxygens_on_Si": 0.24, "share_of_its_oxygens_on_Hf": 0.53}, "La": {"effective_coordination_number": 4.83, "oxygen_bond_angstrom": 2.392, "share_of_its_oxygens_on_Si": 0.27, "share_of_its_oxygens_on_Hf": 0.45}}, "Si_O_Si_bridges": 44, "oxygens_on_one_Si": 8, "O_O_bonds": 0}, "structure_from_the_learned_potentials": {"cell_angstrom": [10.5, 10.5, 29.0], "elements": "Si O O O O Si O Si O O O O O O O O Si O O O O Si Si O Si Si Si Si O O O O O O O O O Si O O O Si Si O O O Si O Si Si Si Si O O Si O O O O O O O Si Si O O Si Si O Si O O Hf O O O Hf O O Hf O Hf Hf Hf O O O Hf Hf Hf O O O O O O O O O O O Hf O Hf Hf O O O Hf Hf O Hf O Hf O O O O O Hf Hf O O O O O Hf O O O O Hf Hf O Hf O O O O O O O Hf Hf O O O O B B B O B O O O La O B B O O La O", "tags": "11111001100110100000000001110111011111111100100110011011011010110000000121211111112121121212121212212222112111111121222221222111221221112222122211111111111111111111", "positions_angstrom": [[3.302, 8.373, 13.02], [6.287, 3.784, 11.468], [9.403, 1.772, 14.867], [2.669, 7.33, 11.899], [3.973, 0.25, 10.266], [8.188, 0.898, 6.857], [1.486, 5.811, 5.208], [3.904, 0.754, 11.816], [0.468, 5.845, 12.199], [5.612, 6.841, 7.205], [10.018, 4.666, 8.468], [8.178, 3.153, 9.846], [2.113, 3.946, 14.087], [2.063, 1.444, 7.828], [8.937, 9.153, 10.269], [3.98, 1.221, 5.88], [5.26, 0.381, 6.45], [0.76, 6.857, 7.524], [5.217, 0.581, 8.051], [10.128, 4.132, 5.961], [8.543, 2.496, 7.184], [6.962, 6.324, 8.003], [1.515, 7.2, 6.118], [6.756, 0.891, 6.045], [4.861, 9.972, 9.159], [1.916, 5.961, 11.394], [9.571, 2.402, 10.274], [8.574, 3.097, 14.466], [9.312, 0.175, 5.883], [2.89, 2.02, 12.14], [8.491, 5.304, 11.312], [2.847, 4.67, 11.727], [3.102, 7.544, 6.331], [10.149, 9.431, 12.523], [3.365, 9.943, 12.589], [2.906, 9.564, 16.268], [6.268, 9.422, 9.796], [1.65, 4.309, 15.649], [0.9, 10.372, 10.212], [10.421, 1.887, 9.006], [6.671, 5.429, 9.374], [5.916, 2.788, 12.699], [1.259, 4.335, 5.922], [4.125, 8.691, 8.466], [1.567, 5.868, 9.8], [7.865, 5.227, 7.138], [2.407, 1.551, 6.198], [9.367, 4.029, 13.407], [9.827, 4.687, 12.026], [0.943, 5.465, 8.345], [9.067, 4.085, 7.217], [7.759, 9.167, 9.173], [7.102, 2.761, 13.801], [0.387, 9.993, 7.747], [9.982, 10.112, 11.091], [1.977, 2.886, 16.372], [1.448, 0.438, 5.502], [9.281, 1.102, 11.203], [5.403, 1.32, 12.213], [7.754, 7.709, 8.436], [10.441, 3.495, 11.112], [8.077, 10.421, 8.202], [7.381, 4.446, 10.466], [3.043, 3.508, 12.84], [0.643, 8.482, 5.565], [5.111, 9.277, 6.126], [0.287, 9.986, 6.124], [4.492, 8.036, 7.009], [2.027, 2.975, 5.464], [0.948, 0.635, 8.749], [1.867, 4.512, 7.425], [2.606, 5.5, 16.256], [8.503, 9.672, 22.253], [6.648, 5.92, 16.53], [4.622, 9.665, 23.739], [8.888, 7.94, 18.222], [10.292, 0.774, 19.664], [1.136, 0.779, 17.917], [1.321, 4.418, 18.334], [2.377, 6.17, 18.312], [6.188, 2.529, 20.018], [5.059, 7.973, 19.655], [0.668, 0.911, 23.35], [2.411, 9.493, 18.236], [7.388, 0.923, 21.97], [8.796, 6.115, 20.116], [6.434, 8.045, 18.116], [5.92, 0.918, 23.364], [7.576, 6.296, 18.391], [3.26, 6.156, 22.259], [3.597, 9.745, 20.002], [1.813, 9.658, 23.778], [6.2, 9.722, 19.952], [4.622, 6.16, 23.741], [6.062, 6.202, 19.809], [1.815, 6.156, 23.778], [0.915, 9.615, 19.821], [7.068, 6.172, 23.792], [1.818, 2.657, 23.777], [0.858, 6.207, 19.882], [4.672, 4.416, 21.776], [0.671, 7.909, 23.355], [4.669, 0.913, 21.778], [0.67, 4.408, 23.354], [2.272, 2.632, 18.361], [0.129, 4.813, 15.719], [4.626, 2.668, 23.733], [9.262, 5.111, 17.739], [10.014, 0.62, 16.333], [10.276, 7.895, 19.647], [4.98, 5.899, 14.334], [5.004, 0.837, 19.726], [3.91, 4.23, 18.104], [10.209, 4.524, 19.565], [9.915, 0.923, 21.766], [3.559, 2.606, 20.111], [9.92, 7.917, 21.771], [4.673, 7.908, 21.781], [9.873, 9.672, 23.724], [5.919, 4.418, 23.366], [8.506, 6.172, 22.259], [3.7, 7.837, 18.216], [7.391, 7.92, 21.973], [7.068, 2.669, 23.786], [7.065, 9.669, 23.783], [8.823, 9.706, 20.091], [4.976, 4.419, 19.739], [9.016, 0.848, 18.105], [2.142, 0.908, 21.962], [9.874, 6.166, 23.732], [8.56, 2.961, 19.98], [8.504, 2.672, 22.255], [3.258, 9.659, 22.26], [3.548, 6.032, 20.076], [7.657, 9.657, 18.325], [2.23, 8.367, 14.265], [9.917, 4.42, 21.77], [2.146, 7.907, 21.969], [7.39, 4.425, 21.975], [2.142, 4.408, 21.964], [0.67, 2.589, 19.768], [9.876, 2.668, 23.726], [5.921, 7.916, 23.368], [3.258, 2.66, 22.256], [6.884, 4.191, 18.673], [3.853, 1.073, 17.973], [0.736, 9.782, 15.384], [4.851, 8.064, 13.411], [2.036, 9.27, 15.312], [7.297, 3.183, 19.501], [5.52, 7.069, 14.095], [8.685, 9.691, 16.144], [7.39, 6.49, 15.543], [6.104, 0.588, 17.819], [8.769, 6.325, 15.598], [5.109, 1.984, 16.09], [4.924, 4.287, 15.891], [8.371, 3.947, 15.823], [5.054, 1.204, 17.129], [9.321, 4.968, 16.262], [4.589, 3.444, 13.419], [6.882, 7.314, 14.535], [9.608, 8.344, 14.386], [1.189, 7.868, 18.007]]}, "structure_after_r2SCAN": {"cell_angstrom": [10.5, 10.5, 29.0], "elements": "Si O O O O Si O Si O O O O O O O O Si O O O O Si Si O Si Si Si Si O O O O O O O O O Si O O O Si Si O O O Si O Si Si Si Si O O Si O O O O O O O Si Si O O Si Si O Si O O Hf O O O Hf O O Hf O Hf Hf Hf O O O Hf Hf Hf O O O O O O O O O O O Hf O Hf Hf O O O Hf Hf O Hf O Hf O O O O O Hf Hf O O O O O Hf O O O O Hf Hf O Hf O O O O O O O Hf Hf O O O O B B B O B O O O La O B B O O La O", "tags": "11111001100110100000000001110111011111111100100110011011011010110000000121211111112121121212121212212222112111111121222221222111221221112222122211111111111111111111", "positions_angstrom": [[3.271, 8.308, 12.958], [6.224, 3.735, 11.389], [9.358, 1.65, 14.714], [2.672, 7.267, 11.834], [3.894, 0.205, 10.212], [8.188, 0.898, 6.857], [1.486, 5.811, 5.208], [3.833, 0.688, 11.757], [0.438, 5.801, 12.173], [5.612, 6.841, 7.205], [10.018, 4.666, 8.468], [8.154, 3.131, 9.817], [2.036, 3.836, 13.962], [2.063, 1.444, 7.828], [8.938, 9.147, 10.257], [3.98, 1.221, 5.88], [5.26, 0.381, 6.45], [0.76, 6.857, 7.524], [5.217, 0.581, 8.051], [10.128, 4.132, 5.961], [8.543, 2.496, 7.184], [6.962, 6.324, 8.003], [1.515, 7.2, 6.118], [6.756, 0.891, 6.045], [4.861, 9.972, 9.159], [1.892, 5.915, 11.368], [9.549, 2.382, 10.236], [8.518, 2.976, 14.34], [9.312, 0.175, 5.883], [2.808, 1.943, 12.035], [8.456, 5.276, 11.279], [2.804, 4.601, 11.645], [3.102, 7.544, 6.331], [10.169, 9.415, 12.485], [3.326, 9.88, 12.544], [2.813, 9.475, 16.13], [6.266, 9.43, 9.803], [1.579, 4.17, 15.522], [0.904, 10.381, 10.209], [10.392, 1.864, 8.969], [6.648, 5.424, 9.358], [5.855, 2.709, 12.591], [1.259, 4.335, 5.922], [4.125, 8.691, 8.466], [1.556, 5.871, 9.783], [7.865, 5.227, 7.138], [2.407, 1.551, 6.198], [9.31, 3.932, 13.307], [9.8, 4.644, 11.968], [0.943, 5.465, 8.345], [9.067, 4.085, 7.217], [7.756, 9.167, 9.169], [7.05, 2.649, 13.674], [0.387, 9.993, 7.747], [9.985, 10.111, 11.067], [1.928, 2.741, 16.221], [1.448, 0.438, 5.502], [9.268, 1.094, 11.181], [5.343, 1.241, 12.114], [7.754, 7.709, 8.436], [10.438, 3.483, 11.038], [8.077, 10.421, 8.202], [7.344, 4.419, 10.432], [2.979, 3.421, 12.731], [0.643, 8.482, 5.565], [5.111, 9.277, 6.126], [0.287, 9.986, 6.124], [4.492, 8.036, 7.009], [2.027, 2.975, 5.464], [0.948, 0.635, 8.749], [1.867, 4.512, 7.425], [2.531, 5.368, 16.114], [8.477, 9.513, 22.071], [6.583, 5.785, 16.355], [4.596, 9.506, 23.557], [8.842, 7.789, 18.03], [10.246, 0.616, 19.491], [1.072, 0.63, 17.756], [1.275, 4.258, 18.174], [2.327, 6.015, 18.162], [6.164, 2.351, 19.81], [5.021, 7.829, 19.47], [0.642, 0.752, 23.168], [2.347, 9.327, 18.08], [7.362, 0.764, 21.788], [8.762, 5.974, 19.939], [6.385, 7.894, 17.934], [5.893, 0.759, 23.182], [7.53, 6.149, 18.225], [3.234, 5.997, 22.077], [3.562, 9.596, 19.818], [1.787, 9.499, 23.596], [6.166, 9.574, 19.775], [4.596, 6.001, 23.559], [6.02, 6.059, 19.633], [1.788, 5.997, 23.596], [0.873, 9.453, 19.656], [7.041, 6.013, 23.61], [1.791, 2.498, 23.595], [0.82, 6.055, 19.713], [4.646, 4.257, 21.594], [0.644, 7.75, 23.172], [4.642, 0.754, 21.596], [0.643, 4.25, 23.171], [2.227, 2.474, 18.2], [0.059, 4.64, 15.585], [4.599, 2.509, 23.551], [9.217, 4.964, 17.592], [9.937, 0.495, 16.184], [10.224, 7.737, 19.465], [4.962, 5.786, 14.122], [4.966, 0.678, 19.538], [3.872, 4.095, 17.938], [10.174, 4.362, 19.397], [9.889, 0.764, 21.584], [3.527, 2.458, 19.937], [9.893, 7.758, 21.589], [4.646, 7.749, 21.599], [9.846, 9.513, 23.542], [5.893, 4.259, 23.184], [8.479, 6.013, 22.077], [3.648, 7.679, 18.045], [7.364, 7.761, 21.791], [7.042, 2.511, 23.604], [7.039, 9.511, 23.601], [8.789, 9.544, 19.905], [4.945, 4.264, 19.562], [8.956, 0.722, 17.948], [2.115, 0.75, 21.78], [9.848, 6.008, 23.55], [8.526, 2.813, 19.803], [8.477, 2.514, 22.073], [3.232, 9.5, 22.078], [3.518, 5.872, 19.907], [7.61, 9.509, 18.122], [2.168, 8.251, 14.161], [9.891, 4.261, 21.588], [2.12, 7.748, 21.787], [7.364, 4.266, 21.793], [2.116, 4.249, 21.782], [0.632, 2.429, 19.61], [9.85, 2.509, 23.544], [5.895, 7.757, 23.186], [3.232, 2.501, 22.073], [6.853, 4.052, 18.51], [3.819, 0.964, 17.789], [0.616, 9.596, 15.29], [4.825, 8.023, 13.36], [1.93, 9.14, 15.197], [7.267, 3.027, 19.314], [5.493, 6.971, 13.949], [8.569, 9.597, 15.998], [7.347, 6.342, 15.384], [6.038, 0.4, 17.617], [8.72, 6.178, 15.458], [5.095, 1.876, 15.923], [4.837, 4.174, 15.713], [8.3, 3.804, 15.704], [5.011, 1.073, 16.943], [9.261, 4.817, 16.127], [4.52, 3.339, 13.311], [6.867, 7.178, 14.371], [9.443, 8.239, 14.219], [1.134, 7.708, 17.834]]}, "run_times": ["melt and quench of 2 cells with the learned potential PET-MAD, 64 runs (164 atoms): 2,804 to 8,060 s each on 4 vCPUs (AMD EPYC, Intel Xeon).", "r²SCAN relaxation, 128 runs (164 atoms): 140 to 1,223 s each on 16 vCPUs (AMD EPYC, Intel Xeon).", "HSE06 single point, 4 runs (164 atoms): 433 to 554 s each on 16 vCPUs (AMD EPYC)."]}